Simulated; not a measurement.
{"formula": "SrZr(PO4)2", "space_group": "P-3m1", "property": "relaxed structure and formation energy", "method": {"name": "r²SCAN", "program": "dft", "known_error": "On oxides and halides in our tests, it missed measured formation enthalpies by 0.07 eV per atom and volumes by 1% on average. Its competing phases and elements may have used any of our builds. Put on one zero, their energies agreed within 0.13 meV per atom in nine of ten, but about one magnetic run in fifty ended in another state."}, "notes": ["A learned potential took the relaxation's first steps, and DFT finished it. No distortion of lower symmetry was looked for, except any that an order of spins or orbitals brings, so the crystal may be unstable against one.", "The hull is built from a list of measured and predicted phases of these elements, in the same method. Most of those were relaxed by a learned potential and then loosely by DFT, which in a few left the potential's cell as it was.", "In our tests the cohesive energies of 22 transition metals missed by 0.4 eV per atom on average, and a compound carries its elements' errors in proportion.", "A label such as O1 counts that element's sites, in the structure's order.", "The gap in r²SCAN is typically 20 to 30% too narrow, by our tests."], "values": {"formation_energy_eV_per_atom": -3.036, "energy_above_hull_meV_per_atom": 30, "cohesive_energy_eV_per_atom": 6.12, "band_gap_eV": 4.3, "gap_is_direct": false, "least_direct_gap_eV": 4.4, "density_g_per_cm3": 3.63, "volume_Å3_per_atom": 14.05, "magnetic_order": "none", "dimensions_of_bonding": 3, "is_polar": false, "nearest_neighbours_Å": {"P–O": 1.5, "Zr–O": 2.07, "Sr–O": 2.73}, "neighbours": {"Sr": "12 O (6 at 2.73 and 6 at 3.03 Å)", "Zr": "6 O at 2.07 Å [ZrO₆ octahedron, angles 84 to 96°]", "P": "4 O (1 at 1.50 and 3 at 1.55 Å)", "O1": "1 P at 1.50 Å and 3 Sr at 3.03 Å", "O2": "1 P at 1.55 Å, 1 Zr at 2.07 Å (P–O–Zr 162°) and 1 Sr at 2.73 Å"}, "shortest_distances_of_other_pairs_Å": {"Sr–Zr": 3.54}, "lowest_mixture_of_other_formulas": [{"formula": "SrZr4(PO4)6", "space_group": "R-3", "share_of_atoms": 0.729, "formation_energy_eV_per_atom": -3.03, "structure_is_from": "the Materials Project"}, {"formula": "Sr3(PO4)2", "space_group": "R-3m", "share_of_atoms": 0.271, "formation_energy_eV_per_atom": -3.162, "structure_is_from": "the Materials Project"}], "energy_above_that_mixture_meV_per_atom": 30}, "structure": {"cell": {"a": 5.246, "c": 7.074}, "sites": [["Sr", "1a", 0, 0, 0], ["Zr", "1b", 0, 0, 0.5], ["P", "2d", "1/3", "2/3", 0.2337], ["O", "2d", "1/3", "2/3", 0.0218], ["O", "6i", 0.1748, 0.8252, 0.3134]], "relaxed_in": "r²SCAN", "before_relaxation": {"source": "a calculated one from the Alexandria database", "space_group": "P-3m1", "cell": {"a": 5.302, "c": 7.211}, "sites": [["Sr", "1a", 0, 0, 0], ["Zr", "1b", 0, 0, 0.5], ["P", "2d", "1/3", "2/3", 0.2369], ["O", "2d", "1/3", "2/3", 0.0272], ["O", "6i", 0.175, 0.825, 0.315]]}}, "notes_on_the_results": {"notes": ["Through its 12 O, Sr shares faces with 2 Zr, and edges with 6 Sr and 6 P. Through its 6 O, Zr shares faces with 2 Sr, and corners with 6 P. Through its 4 O, P shares edges with 3 Sr, and corners with 3 Zr.", "The formation energy is relative to fcc Sr (ferromagnetic in r²SCAN, unlike the real metal; the moments lower that metal by about 8 meV per Sr atom), ω-Zr (lower in r²SCAN than its usual form), black P (measured enthalpies usually start from red P or else from white P, which lies higher) and O₂ molecules.", "Another structure of this formula, one from the Materials Project in space group P-1, lies 25 meV per atom below the crystal. That structure has a formation energy of −3.061 eV per atom and 13.1 Å³ per atom, and is listed with 24 atoms in its primitive cell. On its own mesh of k-points, that structure's gap is 4.9 eV in r²SCAN. The Materials Project or the COD lists a sample in that space group.", "No moments survive from a start with parallel spins.", "The band gap is indirect, from K to Γ. The least direct gap lies at Γ."]}, "run_times": {"relaxation_and_ground_state": ["The learned potential PET-MAD, first guess at the structure, which DFT may not use (12 atoms): 13 s on 4 vCPUs (Intel Xeon).", "r²SCAN single point, 2 runs (12 atoms): 17 s (72 k-points, spin-polarised) and 17 s (288 k-points) on 4 vCPUs (Intel Xeon).", "r²SCAN relaxation (12 atoms, 72 k-points, 6 steps): 15 s on 4 vCPUs (Intel Xeon).", "r²SCAN single point with band energies, 2 runs (12 atoms, 72 k-points): 11 s (bands at 16 k-points) and 15 s (bands at 61 k-points) on 4 vCPUs (Intel Xeon).", "Together these used 5.9 vCPU-minutes."]}}